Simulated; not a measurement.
{"formula": "LaFe2GeSi", "space_group": "I4mm", "property": "magnetocrystalline anisotropy and orbital moments", "method": {"name": "r²SCAN with spin–orbit coupling, in the projected form, by second variation, summed by tetrahedra, without the spins' canting", "program": "dft", "known_error": "On 20 ferromagnetic metals in our tests, given their measured structures and orders, it had the measured easy direction for 16 and the anisotropy constant within a factor of two for 10, but another order can reverse its sign. r²SCAN has no unique form for spins that can tilt. On 60 random magnets with small cells, in the DFT code but with smearing, older PAW data and coarser k-meshes, the spin–orbit part in its multicollinear form, which we trust less, differed from the projected form's by a median of 21%, and had the other sign for 6."}, "notes": ["These values belong to the calculated collinear order, which may well not be the real one, and another order would have others.", "The anisotropy is for 0 K, and includes the dipolar energy. We haven't tested the orbital moments against measurements.", "The remaining notes are on the crystal's structure and ground state.", "r²SCAN puts the magnetic metals Cr, Fe and Co too low in energy beside many of their compounds, so one that has been made can seem unstable, most of all where that element is among its competing phases.", "r²SCAN can give a metal moments that are too large, or that the real one lacks, and can choose the wrong order."], "structure": {"cell": {"a": 4.055, "c": 10.778}, "sites": [["La", "2a", 0, 0, 0], ["Fe", "4b", 0, 0.5, 0.244], ["Ge", "2a", 0, 0, 0.3791], ["Si", "2a", 0, 0, 0.6214]], "relaxed_in": "r²SCAN", "starting_structure": "a guess, made by putting other elements into a known structure and scaling its cell"}, "values": {"anisotropy_constant_MJ_per_m3": -1.28, "anisotropy_energy_meV_per_magnetic_atom": -0.35, "easy_plane_at_right_angles_to": "c", "direction_is_clear_of_the_k_point_error": true, "field_that_turns_it_out_of_the_plane_T": 4.7, "spin_magnetisation_T": 0.69, "orbital_moments_μB": {"spins along c": {"La": 0.0, "Fe": 0.074, "Si": -0.002}, "spins along a": {"La": -0.011, "Fe": 0.079, "Si": -0.002}}}, "ground_state": {"method": "r²SCAN", "program": "dft", "energy_above_hull_meV_per_atom": 72, "magnetic_order": "ferromagnetic"}, "notes_on_the_results": {"notes": ["Spin–orbit coupling is added to the collinear state by second variation. In r²SCAN the spin moments within atomic spheres are Fe 2.75, Ge −0.07, Si −0.08 μB.", "The spins lie in the plane at right angles to c. Along c they cost 0.354 meV per magnetic atom more, so K = −1.28 MJ/m³, to within about 0.04 from the k-points and how they are summed.", "In meV per magnetic atom, the energy along a less that along c is made of −0.286 from spin–orbit coupling in second variation with smearing, −0.015 from removing the smearing and −0.053 from the dipolar fields between the atoms (without a sample's shape). Half the change in each element's spin–orbit energy is La −0.142, Fe −0.149, Ge +0.011, Si +0.002. That splits what two elements cause together equally between them, and would add up to the first part if second order were exact.", "Orbital moments are means over a site's atoms, projected on orthogonalised (Löwdin) atomic orbitals, in second variation, and positive where parallel to the atom's spin.", "As a magnet it has no easy axis, and so no magnetic hardness.", "The dipolar part is summed over the spin density of the run without spin–orbit coupling. It leaves out each atom's field on itself, taking an atom to be all the points that lie nearest to it. With touching spheres as the atoms, it would be −0.050 meV per magnetic atom, in place of −0.053.", "In its projected form, r²SCAN sees the spin density only along the direction that is being tested, so a tilt of the spins away from that direction has no exchange field. Symmetry lets the spins cant when they lie along some of these directions. The projected form leaves out the energy of that canting, which can exceed the whole anisotropy, and reverse its sign.", "The finest k-mesh has 4,096 points. The directions' energies are summed on it by tetrahedra, which have no smearing but converge more slowly with the k-mesh. The density, the spin and orbital moments and the elements' shares have a Gaussian smearing of 0.1 eV. The PAW data and the cutoff, of 561 eV, are the defaults of the DFT code."]}, "run_times": {"this_property": ["r²SCAN single point (5 atoms, 512 k-points, spin-polarised): 40 s on 4 vCPUs (Intel Xeon).", "NumPy and SciPy, dipolar sum over the spin density: 5 s on 4 vCPUs (Intel Xeon).", "r²SCAN single point with force-theorem magnetic anisotropy, continued from the converged state, 2 runs (5 atoms, 512 k-points, spin-polarised): 1.8 min and 5.6 min (4,096-point k-mesh for the non-self-consistent bands) on 4 vCPUs (Intel Xeon).", "Together these used 33 vCPU-minutes."]}}